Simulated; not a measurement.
{"compound": "Hf2(C6H18N4Si)2(NMe2)4", "formula": "C20H60Hf2N12Si2", "g_per_mol": 881.9, "ligands_with_charges_guessed_from_their_bond_lengths": {"C6H18N4Si": "CN(C)[Si]([N-2])(N(C)C)N(C)C, bound by 2 N to 2 metal atoms", "NMe2": "C[N-]C, bound by 1 N"}, "crystal": "The start is a measured structure (at 150 K, Samuel D. Cosham et al., 2011, doi:10.1021/ic2015644; COD 4327008). As it's used here, it's in P2_1/c and is made of molecules, with 2 C20H60Hf2N12Si2 in a primitive cell.", "method": "Plane-wave PAW DFT in VASP 6.6.1, at 520 eV, without spin–orbit coupling. rev-vdW-DF2 relaxed the crystal, with its cell and in its starting symmetry unless a mode at Γ proved clearly unstable, and the free molecule. r²SCAN-D4, r²SCAN+rVV10 and, in all but the dearest crystals, PBE0-D4 are single points on those structures. The compound is taken to stay this crystal and to evaporate whole: melting, other crystal forms, the loss of a ligand and decomposition weren't calculated, so a value doesn't show that it can be sublimed. Each molecule is in a cube that keeps it over 9 Å from its images, with a dipole correction. The crystal's k-mesh is 2×2×2 for its energies, in a primitive cell of 8.9×13.7×13.8 Å, and repeats over at least 10.5 Å for its relaxation. PBE0's exact exchange is cut off at 7 Å in both phases. No other size of molecule was tried in the vapour. Every method shares rev-vdW-DF2's harmonic vibrations. The crystal has no thermal expansion or disorder, which overstates the entropy of sublimation and the pressure. The gas is ideal, with one conformer and any mirror image. Above its melting point the real pressure is the liquid's, which is lower. The vibrations come from finite differences, of 0.015 Å in the gas and 0.015 Å in the crystal, in a cell of 384 atoms at one k-point, with Phonopy and no dipole–dipole correction. Imaginary modes count as real, and none as under 8 cm⁻¹. By our own approximation, each group that can turn has a weak further spring, so that its entropy tends to a free rotor's and doesn't grow without limit.", "known_errors": ["In a check against measurements, rev-vdW-DF2 met our marks for enthalpies and temperatures, but missed our mark for changes between like compounds. They're mostly halides, carbonyls, cyclopentadienyls and β-diketonates, with no amide or alkoxide. Some vibrations, single points and gases' shapes were redone after its first scores.", "On 69 measured crystals the enthalpy's mean error was 13% in rev-vdW-DF2, 13% in r²SCAN-D4, 19% in r²SCAN+rVV10 and 11% in PBE0-D4, with biases of +8%, +3%, +17% and +3%. Part of that is the measurements', as two of one compound differ by 13% on average, in the 39 that have several. In rev-vdW-DF2 the change between 92 like pairs was off by 14 kJ/mol (81% of its mean size), with the right sign in 40 of the 53 changes of 10 kJ/mol or more.", "On 29, the kelvins at which a measured pressure is reached were off by 8%, 12%, 8% and 12%, in that order of methods, and the pressures by a mean 1.0, 1.6, 1.0 and 1.7 powers of ten. For the 16 metal-organics, hypothetical packings included, log10 of the calculated pressure over the measured one averaged +1.2, +1.9, +0.1 and +2.4, and 9 M(acac)3's entropies of sublimation were 12 to 20% too high, which r²SCAN+rVV10's high enthalpies offset.", "Hypothetical packings were off by 24% in 25 enthalpies and 15% in 6 temperatures, in rev-vdW-DF2. The worst temperature, ZrBr4's, was off by -44%.", "A second DFT program, our DFT code, repeated 44 early crystals' static energies on the same structures. It differed by a mean 1.5% in r²SCAN+rVV10, but was always lower in rev-vdW-DF2: by 4 to 7% for compounds with carbon, and by up to 18% for halides.", "In small crystals, 680 eV (six tested) or finer grids (five) moved the static energies by 0.6% at most. Another 3 Å on the least vacuum and the mesh's least repeat (eleven) moved them by up to 0.3%, or 2% in SbI3. A larger cell for the vibrations moved six crystals' entropies by up to 1.6%, and their lowest optical modes by up to 7%, but in 39 whose first cell had forces of over 0.04 eV/Å it moved the entropy by up to 6%, and in 17 of those a low mode by 10 to 58%. ", "For a random 30 early molecules of over 35 atoms, a longer search of the gas's shapes, from another seed, gained at most 0.6 kJ/mol (0.3% of the static energy). "], "spin": {"net_unpaired_electrons": "0", "about": "No other spin of the crystal's own molecule was calculated. The monomer's spin was chosen separately."}, "sublimation": [{"change": "Hf2(C6H18N4Si)2(NMe2)4, crystal → Hf2(C6H18N4Si)2(NMe2)4, gas", "static_energy_kJ_per_mol": {"rev-vdW-DF2": 187.4, "r²SCAN-D4": 168.6, "r²SCAN+rVV10": 201.9, "PBE0-D4": 147.9, "range": "54.0 kJ/mol, 31% of their mean size"}, "enthalpy_at_298_K_kJ_per_mol": {"rev-vdW-DF2": 183.9, "r²SCAN-D4": 165.1, "r²SCAN+rVV10": 198.4, "PBE0-D4": 144.4, "range": "54.0 kJ/mol, 31% of their mean size"}, "entropy_at_298_K_and_1_bar_J_per_mol_K": 307, "zero_point_change_kJ_per_mol": -5.2}, {"change": "1/2 Hf2(C6H18N4Si)2(NMe2)4, crystal → HfC10H30N6Si (the monomer), gas", "static_energy_kJ_per_mol": {"rev-vdW-DF2": 298.1, "r²SCAN-D4": 297.0, "r²SCAN+rVV10": 318.4, "PBE0-D4": 288.8, "range": "29.6 kJ/mol, 10% of their mean size"}, "enthalpy_at_298_K_kJ_per_mol": {"rev-vdW-DF2": 294.0, "r²SCAN-D4": 292.8, "r²SCAN+rVV10": 314.3, "PBE0-D4": 284.6, "range": "29.7 kJ/mol, 10% of their mean size"}, "entropy_at_298_K_and_1_bar_J_per_mol_K": 280, "zero_point_change_kJ_per_mol": -5.4}], "vapour_pressure_over_the_crystal": {"°C": [25, 175, 225, 275], "log10_Pa": {"r²SCAN-D4": [-7.9, 3.6, 5.2], "r²SCAN+rVV10": [-13.7, -2.1, 0.1, 2.0], "PBE0-D4": [-4.2, 4.2, 5.8, 7.2]}, "K_at_which_it_is_133_Pa_(1_Torr)": {"rev-vdW-DF2": 511, "r²SCAN-D4": 457, "r²SCAN+rVV10": 552, "PBE0-D4": 399, "range": "153 K, 32% of their mean size"}, "share_of_the_molecules_there": {"Hf2(C6H18N4Si)2(NMe2)4": {"rev-vdW-DF2": 1.0, "r²SCAN-D4": 1.0, "r²SCAN+rVV10": 1.0, "PBE0-D4": 1.0}, "HfC10H30N6Si (the monomer)": {"rev-vdW-DF2": 2.2e-13, "r²SCAN-D4": 1e-16, "r²SCAN+rVV10": 4.4e-13, "PBE0-D4": 1.7e-20}}}, "parts_of_the_first_static_energy_kJ_per_mol": {"parting_the_rigid_molecules_in_rev-vdW-DF2": 196.0, "their_relaxing_in_the_gas_in_rev-vdW-DF2": -8.6, "the_D4_term_of_r²SCAN-D4": 113.8, "the_D4_term_of_PBE0-D4": 176.2}, "in_rev-vdW-DF2": {"mean_bonds_Å": {"measured": {"Hf–N": 2.153, "Hf to Hf (bridged, and perhaps no bond)": 3.19}, "relaxed_crystal": {"Hf–N": 2.16, "Hf to Hf (bridged, and perhaps no bond)": 3.191}, "gas": {"Hf–N": 2.163, "Hf to Hf (bridged, and perhaps no bond)": 3.182}}, "crystal": {"density_g_per_cm3": 1.778, "short_contacts_between_molecules_Å": {"C···H": 2.74, "H···H": 2.22, "N···H": 2.79}, "lowest_optical_modes_at_Γ_cm-1": "25 33 34 35 35 40 41 45 47 49 49 50", "space_group": "P2_1/c", "hall_symbol": "-P 2ybc", "cell_Å_and_degrees": [8.932, 13.812, 14.665, 90.0, 114.408, 90.0], "fractional_sites": "Hf 0.4870 0.5091 0.8885; Si 0.5089 0.7106 0.9728; N 0.3284 0.7776 0.9260; N 0.6535 0.7864 0.0579; N 0.2536 0.5050 0.7748; N 0.6686 0.4572 0.8488; N 0.5066 0.5968 0.0136; N 0.5654 0.6788 0.8692; C 0.1806 0.7428 0.8439; C 0.2876 0.8468 0.9872; C 0.6825 0.8832 0.0299; C 0.7890 0.7506 0.1467; C 0.2059 0.4953 0.6678; C 0.1098 0.5028 0.7972; C 0.8119 0.4007 0.9096; C 0.6715 0.4850 0.7543; C 0.7475 0.6809 0.9079; C 0.4961 0.7311 0.7728; H 0.0895 0.7150 0.8712; H 0.2083 0.6835 0.8033; H 0.1198 0.8018 0.7902; H 0.2207 0.9095 0.9414; H 0.3992 0.8732 0.0494; H 0.2065 0.8141 0.0196; H 0.6930 0.9367 0.0886; H 0.5807 0.9061 0.9597; H 0.7987 0.8874 0.0193; H 0.9041 0.7434 0.1352; H 0.7580 0.6795 0.1681; H 0.8159 0.8010 0.2103; H 0.1375 0.4266 0.6383; H 0.3138 0.4952 0.6497; H 0.1238 0.5554 0.6250; H 0.0224 0.5620 0.7584; H 0.1443 0.5110 0.8783; H 0.0408 0.4338 0.7729; H 0.8263 0.3358 0.8690; H 0.8016 0.3755 0.9781; H 0.9279 0.4430 0.9322; H 0.5664 0.5326 0.7109; H 0.6648 0.4213 0.7062; H 0.7847 0.5256 0.7642; H 0.7875 0.6448 0.8548; H 0.8041 0.6427 0.9801; H 0.7948 0.7561 0.9187; H 0.5329 0.8083 0.7810; H 0.3613 0.7275 0.7390; H 0.5403 0.6984 0.7197"}, "gas": {"Hf2(C6H18N4Si)2(NMe2)4": {"search": "The learned potential OrbMol-v2 relaxed 40 shaken starts, with any groups turned, and no other isomer tried. DFT relaxed the shape that it has in the crystal's start, and the potential's lowest. They ended within 0.3 kJ/mol.", "ligand_atoms_at_bonding_distance": "Hf has 5 N (×2)", "dipole_D": 0.0, "symmetry_within_0.3_Å": {"symmetry_number": 1}, "lowest_modes_cm-1": "14 22 30 36 39 45 47 48 50 54 66 73", "structure_Å": "Hf -0.047 1.259 0.972; Hf 0.047 -1.259 -0.972; Si -1.091 2.109 -1.733; Si 1.091 -2.109 1.733; N -0.009 3.096 -2.658; N -2.510 1.930 -2.695; N 0.009 -3.096 2.658; N 2.510 -1.930 2.695; N 1.701 2.343 1.103; N -1.253 1.339 2.652; N -1.701 -2.343 -1.103; N 1.253 -1.339 -2.652; N -0.524 0.682 -1.040; N 0.524 -0.682 1.040; N -1.471 2.988 -0.162; N 1.471 -2.988 0.162; C 1.243 3.614 -2.132; C -0.055 3.171 -4.110; C -3.249 3.073 -3.194; C -3.143 0.658 -2.983; C -1.243 -3.614 2.132; C 0.055 -3.171 4.110; C 3.249 -3.073 3.194; C 3.143 -0.658 2.983; C 1.915 3.523 1.920; C 2.925 1.939 0.431; C -1.932 0.194 3.234; C -1.545 2.546 3.398; C -1.915 -3.523 -1.920; C -2.925 -1.939 -0.431; C 1.932 -0.194 -3.234; C 1.545 -2.546 -3.398; C -2.875 2.713 0.232; C -1.219 4.433 -0.032; C 2.875 -2.713 -0.232; C 1.219 -4.433 0.032; H 2.114 3.120 -2.610; H 1.316 3.434 -1.049; H 1.341 4.702 -2.320; H -0.959 2.683 -4.496; H 0.824 2.669 -4.564; H -0.047 4.224 -4.456; H -3.380 3.024 -4.295; H -2.719 4.010 -2.964; H -4.264 3.132 -2.748; H -4.146 0.582 -2.513; H -2.521 -0.168 -2.610; H -3.281 0.523 -4.075; H -2.114 -3.120 2.610; H -1.316 -3.434 1.049; H -1.341 -4.702 2.320; H 0.047 -4.224 4.456; H 0.959 -2.683 4.496; H -0.824 -2.669 4.564; H 4.264 -3.132 2.748; H 3.380 -3.024 4.295; H 2.719 -4.010 2.964; H 4.146 -0.582 2.513; H 2.521 0.168 2.610; H 3.281 -0.523 4.075; H 2.694 3.354 2.693; H 0.992 3.819 2.444; H 2.247 4.393 1.312; H 3.728 1.692 1.157; H 3.320 2.742 -0.228; H 2.752 1.048 -0.195; H -1.657 0.056 4.302; H -1.661 -0.727 2.697; H -3.039 0.307 3.199; H -1.076 3.431 2.935; H -1.174 2.486 4.443; H -2.638 2.751 3.461; H -2.694 -3.354 -2.693; H -0.992 -3.819 -2.444; H -2.247 -4.393 -1.312; H -3.320 -2.742 0.228; H -2.752 -1.048 0.195; H -3.728 -1.692 -1.157; H 1.657 -0.056 -4.302; H 1.661 0.727 -2.697; H 3.039 -0.307 -3.199; H 1.076 -3.431 -2.935; H 1.174 -2.486 -4.443; H 2.638 -2.751 -3.461; H -3.042 3.011 1.278; H -3.096 1.639 0.140; H -3.588 3.268 -0.407; H -1.854 5.026 -0.719; H -0.170 4.670 -0.245; H -1.445 4.763 0.997; H 3.042 -3.011 -1.278; H 3.096 -1.639 -0.140; H 3.588 -3.268 0.407; H 1.854 -5.026 0.719; H 0.170 -4.670 0.245; H 1.445 -4.763 -0.997"}, "HfC10H30N6Si (the monomer)": {"search": "The learned potential OrbMol-v2 relaxed 40 shaken starts, with its groups turned and its ligands swung about the metal. DFT relaxed the shape that it has in the crystal's start, and the potential's lowest. They ended within 0.3 kJ/mol. A longer search with the potential, from another seed, then proposed a form. DFT relaxed that, which gained under 0.3 kJ/mol, if anything.", "net_unpaired_electrons": 0, "ligand_atoms_at_bonding_distance": "Hf has 4 N", "dipole_D": 3.81, "symmetry_within_0.3_Å": {"symmetry_number": 1, "is_chiral": true}, "lowest_modes_cm-1": "19 36 42 45 54 70 72 82 86 103 117 133", "structure_Å": "Hf 0.770 -0.579 -0.088; Si -1.010 1.521 0.159; N 0.637 1.331 -0.055; N -1.610 2.084 1.679; N -1.877 2.310 -1.103; N 1.532 -1.374 1.648; N 1.249 -1.331 -1.946; N -1.478 -0.360 0.042; C -1.014 1.636 2.926; C -2.467 3.242 1.862; C -3.321 2.326 -1.228; C -1.188 2.917 -2.229; C 1.544 -2.821 1.799; C 2.113 -0.714 2.805; C 1.204 -0.553 -3.176; C 1.714 -2.684 -2.206; C -2.141 -0.749 -1.223; C -2.183 -0.987 1.178; H -0.484 2.466 3.435; H -0.274 0.843 2.743; H -1.777 1.246 3.631; H -3.386 2.989 2.430; H -2.763 3.666 0.895; H -1.940 4.035 2.429; H -3.716 3.361 -1.281; H -3.795 1.832 -0.366; H -3.656 1.804 -2.148; H -1.435 2.403 -3.182; H -0.102 2.860 -2.072; H -1.472 3.982 -2.346; H 2.572 -3.228 1.896; H 1.076 -3.316 0.927; H 0.977 -3.145 2.697; H 1.550 -0.943 3.735; H 2.117 0.376 2.661; H 3.160 -1.040 2.976; H 2.197 -0.514 -3.672; H 0.890 0.481 -2.969; H 0.495 -0.993 -3.910; H 1.767 -3.275 -1.276; H 2.728 -2.692 -2.659; H 1.043 -3.222 -2.908; H -2.064 -1.840 -1.381; H -1.669 -0.239 -2.074; H -3.212 -0.480 -1.206; H -3.211 -0.589 1.273; H -1.651 -0.798 2.118; H -2.250 -2.080 1.032"}}}, "doubts": ["Some of these results are doubtful; see the notes after them."], "notes_on_the_results": {"doubts": ["Free Hf2(C6H18N4Si)2(NMe2)4 has 1 mode under 15 cm⁻¹ in size. Unless it's only a group's turning, such a mode swings too far in the harmonic model, and each may overstate the pressure two to four times."]}, "run_times": ["r²SCAN single point on a molecule, to choose its spin, in VASP (96 atoms): 109 s on 32 vCPUs (AMD EPYC).", "rev-vdW-DF2 relaxation of a crystal and its cell in VASP (192 atoms): 1,505 s on 16 vCPUs (AMD EPYC).", "rev-vdW-DF2 force constants of a crystal by finite differences in VASP, 29 runs (384 atoms): 2,143 to 6,657 s each on 32 vCPUs (AMD EPYC, Intel Xeon).", "phonons and free energies from the force constants, in Phonopy (192 atoms): 11 s on 4 vCPUs (Intel Xeon).", "single points on a crystal, up to r²SCAN+rVV10, in VASP (192 atoms): 1,424 s on 16 vCPUs (AMD EPYC).", "single points on a crystal, up to PBE0, in VASP (192 atoms): 8,560 s on 32 vCPUs (AMD EPYC).", "rev-vdW-DF2 single point on a molecule in its crystal's shape, in VASP (96 atoms): 170 s on 32 vCPUs (AMD EPYC).", "a search of a molecule's shapes, with the learned potential OrbMol-v2, 4 runs (48 to 96 atoms): 131 to 466 s each on 8 vCPUs (AMD EPYC, Intel Xeon).", "rev-vdW-DF2 relaxation of a molecule in VASP, 2 runs (96 atoms): 934 to 1,042 s each on 32 vCPUs (AMD EPYC).", "rev-vdW-DF2 force constants of a molecule by finite differences in VASP, 15 runs (96 atoms): 1,141 to 2,051 s each on 32 vCPUs (AMD EPYC, Intel Xeon).", "single points on a molecule, up to r²SCAN+rVV10, in VASP (96 atoms): 642 s on 32 vCPUs (AMD EPYC).", "single points on a molecule, up to PBE0, in VASP (96 atoms): 500 s on 32 vCPUs (Intel Xeon).", "r²SCAN single point on a molecule, to choose its spin, in VASP, 2 runs (48 atoms): 60 to 214 s each on 16 vCPUs (AMD EPYC).", "rev-vdW-DF2 relaxation of a molecule in VASP, 3 runs (48 atoms): 745 to 1,162 s each on 16 vCPUs (AMD EPYC).", "rev-vdW-DF2 force constants of a molecule by finite differences in VASP, 8 runs (48 atoms): 2,085 to 2,950 s each on 16 vCPUs (AMD EPYC).", "single points on a molecule, up to r²SCAN+rVV10, in VASP (48 atoms): 380 s on 16 vCPUs (AMD EPYC).", "single points on a molecule, up to PBE0, in VASP (48 atoms): 304 s on 16 vCPUs (AMD EPYC)."]}